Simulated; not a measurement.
{"formula": "Rh2TiAl", "space_group": "I4/mmm", "property": "electric field gradients and quadrupole couplings", "method": {"name": "r²SCAN", "program": "dft", "known_error": "In our tests on 74 crystals, 83 quadrupole couplings of various elements lay typically 10% from the measured ones, and within 25% four times in five, though small ones can be far off."}, "notes": ["The gradients are for atoms at rest. Vzz is the tensor's principal value of largest size. A coupling is the size of eQVzz/h, for the isotope's tabulated quadrupole moment Q (Stone, IAEA, INDC(NDS)-0833, 2021)."], "caution": "Some of these results are doubtful; see the notes after them.", "structure": {"cell": {"a": 4.134, "c": 6.566}, "sites": [["Rh", "4d", 0, 0.5, 0.25], ["Ti", "2a", 0, 0, 0], ["Al", "2b", 0, 0, 0.5]], "relaxed_in": "r²SCAN", "starting_structure": "a calculated one from the Open Quantum Materials Database"}, "values": {"sites": {"Rh": {"Vzz_1e21_V_per_m2": 1.21, "asymmetry": 0.0}, "Ti": {"Vzz_1e21_V_per_m2": -0.13, "asymmetry": 0.0, "isotope": "49Ti", "quadrupole_coupling_size_MHz": 0.752, "highest_NQR_line_MHz": 0.161}, "Al": {"Vzz_1e21_V_per_m2": -0.09, "asymmetry": 0.0, "Vzz_axis": "along c", "isotope": "27Al", "quadrupole_coupling_size_MHz": 0.333, "highest_NQR_line_MHz": 0.1}}}, "ground_state": {"method": "r²SCAN", "program": "dft", "energy_above_hull_meV_per_atom": 0, "magnetic_order": "none"}, "notes_on_the_results": {"notes": ["By Löwdin's projections, Al's p orbital along the axis of Vzz holds 0.85 electrons, and the two across it 0.81 each on average. These counts move charge from anions to cations, so they compare only between sites with like neighbours, and to about 0.03 electron. In our tests an imbalance of under 0.2 electron followed the gradient poorly.", "At Rh and Ti, a coarser mesh of k-points may change the gradient by up to a quarter, or by 0.04 × 10²¹ V/m² where it is small."]}, "run_times": {"this_property": ["r²SCAN single point with electric field gradients (4 atoms, 27×27×27 k-mesh): 15 s on 16 vCPUs (AMD EPYC).", "r²SCAN single point with electric field gradients (4 atoms, 20×20×20 k-mesh): 21 s on 4 vCPUs (AMD EPYC).", "r²SCAN single point (4 atoms, 16×16×16 k-mesh): 21 s on 4 vCPUs (AMD EPYC).", "Together these used 6.8 vCPU-minutes."]}}